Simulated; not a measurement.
{"formula": "HfMoCr4", "space_group": "F-43m", "property": "orbital make-up of the electronic states", "method": {"name": "r²SCAN, with Löwdin's projections of the states", "program": "our DFT code", "known_error": "In our tests on 61 crystals, our DFT code and VASP agreed within 0.05 eV on a centre and 1 point on a share nine times in ten, but another choice of orbitals often changes a share by 10 to 60% of itself, and typically moves a centre by 0.1 eV, or by 0.3 for an early metal's d and 0.7 for a metal's p."}, "notes": ["Our DFT code projects the states on free atoms' orbitals, made orthogonal by Löwdin's method, and our own script averages over energy, so counts and shares are approximate.", "A shell's centre is the mean energy of the middle 80% of its filled states, over all its element's atoms, and its marks are the means around their 10% and 90% points. Its count includes its share of the bonds, so a formally empty shell has one too.", "Energies are from the Fermi level, and states are counted down to −17 eV. A shell may have gaps between its marks, so its centre is a mean and needn't be a level. Weight in a distant band can pull a mark far out, and the centre too.", "Densities of states are of both spins, and are converged to about 5%, except beside narrow peaks and in dips. Those at the Fermi level are averaged over about 0.1 eV, so beside a steep edge they take in its tail.", "The rest of the states lies in shells that aren't named, such as most elements' outer s, or in no orbital, as between the atoms. Most metals' empty p shells aren't projected on, so their neighbours' counts and shares take in part of that weight.", "These states are calculated without spin–orbit coupling, which would split Hf 5d.", "The remaining notes are on the crystal's structure and ground state.", "r²SCAN puts the magnetic metals Cr, Fe and Co too low in energy beside many of their compounds, so one that has been made can seem unstable, most of all where that element is among its competing phases."], "values": {"filled_shells": {"Hf 5d": {"electrons_per_atom": 3.0, "centre_eV": -2.44, "lower_mark_eV": -4.3, "upper_mark_eV": -0.9}, "Mo 4d": {"electrons_per_atom": 5.2, "centre_eV": -2.48, "lower_mark_eV": -4.2, "upper_mark_eV": -1.1}, "Cr 3d": {"electrons_per_atom": 5.2, "centre_eV": -2.14, "lower_mark_eV": -3.9, "upper_mark_eV": -0.8}}, "states_at_the_fermi_level_per_eV_per_atom": 0.87, "mean_states_per_eV_per_atom_in_ranges_from_the_fermi_level": {"−1.5 to 0 eV": 0.92, "−0.3 to 0 eV": 0.68, "0 to 0.3 eV": 1.28, "0 to 1.5 eV": 1.39}, "shares_at_the_fermi_level_percent": {"Cr 3d": 70, "Mo 4d": 14, "Hf 5d": 10, "the rest": 6}, "states_at_the_fermi_level_per_eV_per_atom_of_its_element": {"Hf 5d": 0.5, "Mo 4d": 0.75, "Cr 3d": 0.9}}, "structure": {"cell": {"a": 6.908}, "sites": [["Hf", "4a", 0, 0, 0], ["Mo", "4c", 0.25, 0.25, 0.25], ["Cr", "16e", 0.6244, 0.6244, 0.6244]], "relaxed_in": "r²SCAN", "starting_structure": "a calculated one from the Alexandria database"}, "ground_state": {"method": "r²SCAN", "program": "our DFT code", "energy_above_hull_meV_per_atom": 229, "magnetic_order": "none"}, "notes_on_the_results": {"notes": ["Within 1.5 eV of the Fermi level the density of states, per eV and atom and averaged over about 0.1 eV, is highest (2.16) at +0.30 eV. It stays above half of that from +0.12 to +0.83 eV. Within 1.5 eV of the Fermi level it is lowest (0.32) at −0.85 eV."]}, "run_times": {"this_property": ["Our DFT code, r²SCAN single point with density of states (6 atoms, 9×9×9 k-mesh, 17×17×17 k-mesh for the density of states): 39 s on 4 vCPUs (AMD EPYC)."]}}